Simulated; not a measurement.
{"formula": "PtS2", "space_group": "R-3m", "property": "point defect", "of": {"defect": "As on S's site"}, "method": {"name": "DD-RSH-CAM supercell at one k-point, with the atoms held where r²SCAN+rVV10 left them after a search in PBEsol, and corrected for its size", "program": "VASP 6.6.1, with our DFT code for the band gap and the permittivities, and pydefect 0.10.1 for the correction", "known_error": "Four deep acceptors' levels were 0.4 to 1.2 eV deeper than measured."}, "notes": ["Charges from +1 to −1 were calculated, in a supercell of 48 atoms whose images lie 9.8 Å apart. There, at one mean-value k-point, away from Γ, VASP relaxed eight defect structures with PBEsol, and then, with r²SCAN+rVV10, the best at each charge that the defect held. A relaxation stops, often at its first step in the second functional, once it is predicted to gain under 4 meV more in the first or 8 meV in the second, and that gain is counted. One that runs out of steps may have up to 50 meV left. The size correction (after Kumagai and Oba) uses a static permittivity of 6.2 to 15.1 by axis.", "Only the nearest neighbours are listed, so longer bonds may be left out.", "The remaining notes are on the crystal's structure and ground state.", "The gap in r²SCAN+rVV10 is typically 20 to 30% too narrow, by our tests."], "values": {"host_band_gap_eV": 1.72, "stable_charges": [1, 0, -1], "transition_levels": [{"charges": "+1/0", "above_valence_band_eV": 0.19, "below_conduction_band_eV": 1.54}, {"charges": "0/-1", "above_valence_band_eV": 0.71, "below_conduction_band_eV": 1.01}]}, "structure": {"cell": {"a": 3.529, "c": 16.569}, "sites": [["Pt", "3a", 0, 0, 0], ["S", "6c", 0, 0, 0.2583]], "relaxed_in": "r²SCAN+rVV10", "starting_structure": "a calculated one from the Open Quantum Materials Database"}, "ground_state": {"method": "r²SCAN+rVV10", "program": "our DFT code", "energy_above_hull_meV_per_atom": 9, "magnetic_order": "none"}, "notes_on_the_results": {"notes": ["VASP then ran DD-RSH-CAM on three of the defect's structures and on the perfect cell, with the atoms held. Those are the states that were stable in r²SCAN or might become so, and the hybrid hasn't tested any other charge. The valence-band top is the perfect cell's highest level, moved by r²SCAN's step from its k-point to the true top, and the gap of 1.7 eV is DD-RSH-CAM's by our DFT code. These values leave out spin–orbit coupling, which widens the ground state's gap by 0.02 eV. DD-RSH-CAM's share of exact exchange falls from 100% at short range to 9% at long range, which is the inverse of the crystal's electronic permittivity, and is half way between at 0.4 Å. Where a band edge is made of d levels whose shell isn't full, DD-RSH-CAM's gap can be far too wide: by 1 to 3 eV in the monoxides from MnO to NiO (Liu et al., 2020, J. Phys.: Condens. Matter 32, 015502). In our tests it is 0.7 eV too wide in TiO₂, whose shell is empty, and in LiCoO₂, whose cobalt has no moment, it is 6.5 eV where HSE06 gives 4.2.", "As the Fermi level rises through the gap, the defect's charge goes from +1 to 0, then −1. (+1/0) lies 0.19 eV above the valence-band top and 1.54 eV below the conduction-band bottom. (0/−1) lies 0.71 eV above the valence-band top and 1.01 eV below the conduction-band bottom.", "Counting from the valence-band top, the study from r²SCAN+rVV10's energies, in HSE06's gap of 1.8 eV, has (+1/0) at 0.38 eV; (0/−1) at 0.86 eV. That puts (+1/0) 1.38 eV and (0/−1) 0.90 eV below HSE06's conduction-band bottom.", "At a charge of −1, it has 3 Pt at 2.49 Å, where S had 3 Pt at 2.39 Å. At a charge of 0, with one unpaired electron and 35% of the atoms' spin on one As and one S, it has 3 Pt at 2.47 Å, where S had 3 Pt at 2.39 Å. At a charge of +1, it has 3 Pt at 2.45 Å, where S had 3 Pt at 2.39 Å.", "The remaining notes are on the crystal's structure and ground state.", "The crystal lies 9 meV per atom above another structure of this formula, a measured one (COD 1541044) in space group P-3m1."]}, "run_times": {"this_property": ["Our DFT code, r²SCAN DFPT permittivity and Born charges with their ground state (3 atoms, 392 k-points, further k-points of its own for the field's response): 21 s on 4 vCPUs (AMD EPYC).", "Our DFT code, RPA@r²SCAN dielectric matrix at one q-point with its ground state (3 atoms, 16 k-points, 535 empty bands, 150 eV screening cutoff): 6 s on 4 vCPUs (Intel Xeon).", "Our DFT code, DD-RSH-CAM single point (3 atoms, 256 k-points): 19 s on 16 vCPUs (Intel Xeon).", "Our DFT code, DD-RSH-CAM's screened stand-in single point with band energies, 2 runs (3 atoms, 256 k-points): 17 s (bands at 1 k-point) and 26 s (bands at 4 k-points) on 16 vCPUs (AMD EPYC).", "Our DFT code, r²SCAN single point, 2 runs (3 atoms): 4 s (196 k-points) and 9 s (784 k-points) on 4 vCPUs.", "Our DFT code, r²SCAN single point with band energies, 2 runs (3 atoms, 196 k-points): 4 s (bands at 31 k-points) and 5 s (bands at 100 k-points) on 4 vCPUs (Intel Xeon).", "Our DFT code, HSE06 single point with band energies, 2 runs (3 atoms, 256 k-points): 11 s (bands at 1 k-point) and 16 s (bands at 4 k-points) on 16 vCPUs.", "Our DFT code, r²SCAN single point with band energies (3 atoms, 320 k-points, bands at 4 k-points): 4 s on 4 vCPUs (AMD EPYC).", "Our DFT code, r²SCAN DFPT Γ-point phonons, permittivity and Born charges with their ground state (3 atoms, 392 k-points, further k-points of its own for the field's response): 26 s on 4 vCPUs (Intel Xeon).", "pydefect, finite-size charge corrections, 10 runs: 2 to 3 s each on 4 vCPUs (AMD EPYC), summing to 27 s.", "Its runs, timed or not, include those on the perfect crystal, and the semilocal search for the defect's structures."]}}